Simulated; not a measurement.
{"title": "A matched pair for the selective deposition of Mo: MoCl₅, with imidazole as the inhibitor, on TiN(100) and on Al₂O₃", "precursor": "MoCl₅ [molybdenum pentachloride]", "inhibitor": "imidazole", "series": ["Selective deposition: MoCl₅ [molybdenum pentachloride], after each inhibitor, on two surfaces. The first is bare TiN(100), and the second is amorphous Al₂O₃ with 7.2 OH per nm²"], "method": "Plane-wave PAW DFT, on periodic slabs. Learned potentials quenched any glass and proposed the poses and paths, and r²SCAN+rVV10 refined the lowest, so it gives the structures, bond lengths and charges. The other functionals' energies are single points on those structures, with hybrids only where the slab has a gap. A lower pose or path may exist, and only a few sorts of first reaction were searched. On a layer those were up to three sorts at what is left of the surface, and one attack on the inhibitor.", "known_errors": "Such calculations failed our test of whether they predict a measured selectivity. A kinetic rule, which we fixed beforehand, turned their energies into a call of growth on one surface, on the other, or with no selectivity. It was right for 22 of 50 published cases (44%), where always saying “no selectivity” is right for 25. Of the 25 selective cases it got 6 and had 3 backwards, and it called 9 of the other 25 selective. Where all the functionals agreed it was right for 19 of 38. On 24 further cases it got 11, as does that same guess. This tests the slabs, the energies and that rule together, and says nothing of any one energy's accuracy. The simpler comparisons of rates that are given here weren't tested themselves, and neither they nor the methods' agreement should be read as a forecast of whether or where a film grows. Each surface is one small, ideal patch, which is taken to stay as it is. A rate is that of the most reactive site that was found, however scarce, so a face with few such sites can seem as reactive as one with many. Steps, grain boundaries, dirt, later reactions, the precursor's decomposition in the gas and the growth of nuclei are left out, so a ratio of first steps' rates isn't a film's selectivity. This method's transition states missed our check against measurements: r²SCAN+rVV10 put 18 of 19, mostly of small molecules on silicon and metals, lower against the gas than experiments do, and was off by 0.38 eV on average (76% of their mean size, or 3.7 decades in a rate at 250 °C), and rev-vdW-DF2 by 0.30 eV (59%). A second check judged r²SCAN+rVV10's mean errors by pass marks that we fixed beforehand. Its measurements are mostly of small molecules, and its desorptions mostly of weakly bound ones, near 200 K. The 55 free-energy barriers to desorption from metals were 22% off, mostly too high, which passes, but is no better than guessing one value for all (rev-vdW-DF2 was 30% off, mostly too low, and misses). Without Au and Ag r²SCAN+rVV10's error is 32%, which would miss. The 31 on bare oxides and graphite were 18% off, which passes (rev-vdW-DF2 was 29% off, and misses). The 20 prefactors of desorption were 1.5 decades off, mostly too high, which only just passes, but is no better than guessing one value for all. The 16 free-energy barriers to a first reaction on metals were 26% off, mostly too low, which misses (rev-vdW-DF2 was 26% off, mostly too low, and misses). The 14 free-energy barriers to a layer's decomposition on metals were 51% off, mostly too high, which misses, and is no better than guessing one value for all (rev-vdW-DF2 was 50% off, and misses). The worst was four times too high, in a perfect layer that left its fragments no free site, and 3 more layers gave no value. The 10 chances that a precursor reacts at a collision were 4.2 decades off, too high in 8, which misses, and is no better than guessing one value for all (rev-vdW-DF2 was 4.0 decades off, too high in 8, and misses). About half of those references are our estimates from the dose that saturates a face, whereas the calculation is for its best site. The 12 chances that H₂ or CH₄ reacts at a collision with a metal were 1.6 decades off, too high in 12, which passes (rev-vdW-DF2 was 1.0 decades off, too high in 10, and passes). The 43 full layers' densities were 27% off, which misses. On metals the outcome was right for 42 of 43 molecules that react on heating, and 18 of 27 that leave whole, which misses. Another 5 of its slowest cases hadn't ended. No rate was checked for a precursor of Mo, Ru or Hf, on a native oxide, or for any precursor on a layer. The Al₂O₃ slab isn't in its lowest form. The values here count from the slab as it was prepared, unless they say otherwise.", "definitions": "Energies are electronic ones, in eV, with no zero-point term. A binding energy, a top and a reaction energy count from the surface and the molecule apart, and are negative where they lie lower. A reaction's top is its highest saddle, or what stands in for one, and its products may lie higher still. Its barrier is that top above the whole molecule's bound state, as it's given. No barrier was searched between that state and the gas or a path's start, so the desorption barrier is taken as the binding's size. A reaction's values are those of the site where its path was followed, and its product may lie lower at another. A table of the fastest reaction's rates takes each method's own fastest at each temperature. But on a layer each reaction's way in from the gas was followed too, and gives the top where it's the harder step. A star marks what is bound to the surface, and ·H a molecule or ligand that has taken up a hydrogen.", "rates": {"about": "Rates are by transition-state theory, from each named method's energies on r²SCAN+rVV10's structures, with a value for each temperature. The spread is the range of the methods' logarithms. rev-vdW-DF2 and optB88-vdW are close kin, so their agreement shows little. Gases are ideal, with their translation, rigid rotation, symmetry number and spin. Calculated vibrations are r²SCAN+rVV10's harmonic ones, of the whole molecule and of the surface's light atoms that it engages. A small imaginary one counts as real, and any under 50 cm⁻¹ is raised to that. Vibrations from the clean face are r²SCAN+rVV10's harmonic ones for the same sort of state without the inhibitor, so they leave out any entropy that crowding takes. Estimated vibrations come from a rule of ours, which turns a gas's rigid motions into soft vibrations and is fitted to calculated ones, so their prefactors are only typical ones. On 919 calculated states, most of them outside that fit, it misses the free energy's thermal part by 12% on average (about 13-fold in a rate at 280 °C), and by far more with bulky ligands, so it's shifted to match a like calculated state where there is one. Every site is taken to cover 0.2 nm², to match the calculated one, to ignore its neighbours and to trap each molecule that strikes it while it's empty. Desorption follows from that by detailed balance. “At once” marks a constant over kT/h, about 10¹³ s⁻¹, where this theory fails and no spread is given. A reaction's rate is how fast an unreacted site is converted for good, if that were its only reaction. A product can fall back until its by-product leaves, or until a further step uses it up, which is assumed to take a second. Only the time that a site spends unreacted is counted, so a rate can exceed that step's. An H atom that splits off an arriving molecule on a metal is assumed not to return. The rate includes the wait for a molecule, so it can't exceed the collisions, and methods that all reach that limit may still differ on the barrier. Tunnelling, other conformers and a weakly bound molecule's free gliding are left out, so the spread isn't the whole error. These are single steps on an ideal face, and not rates of growth.", "celsius": [250, 400, 550], "pressures_Pa": {"inhibitor": 100}}, "surfaces": {"TiN(100)": {"is": "bare TiN(100)", "work_function_eV": {"r²SCAN+rVV10": 2.79}}, "Al₂O₃": {"is": "amorphous Al₂O₃ with 7.2 OH per nm²", "note": "This is one patch of 1.1 nm² of one glass, whose sites differ from each other and from other patches'.", "its_form_here": "These are the values of another form of the surface, 0.15 eV below the prepared one in r²SCAN+rVV10, to which it relaxed once a molecule was taken off.", "slab's_band_edges_from_the_vacuum_eV": {"r²SCAN+rVV10": {"highest_filled": -6.02, "lowest_empty": -1.62}, "HSE06-D3(BJ)": {"highest_filled": -6.81, "lowest_empty": -1.44}}}}, "precursor_on_the_clean_surfaces": {"TiN(100)": {"cell": "1.16 nm², 104 atoms before the gas, 3×3 k-points and 510 eV", "whole_molecule": {"held_by": "4 bonds between its Cl and the face's Ti and 1 bond between its Mo and the face's N", "shortest_distances_Å": {"its Cl to the face's Ti": 2.42, "its Mo to the face's N": 2.23}, "its_most_stretched_bond": "Mo–Cl, by 10%", "bader_charge_of_the_bound_molecule_e": -1.43, "binding_energy_eV": {"r²SCAN+rVV10": -6.57, "rev-vdW-DF2": -5.69, "optB88-vdW": -5.89, "spread": "0.88 eV (13%)"}, "vibrations": "calculated", "desorption": {"log10_prefactor_per_second_at_400_C": 18.9, "log10_rate_constant_per_second": {"r²SCAN+rVV10": [-43.1, -29.3, -20.5], "rev-vdW-DF2": [-34.6, -22.7, -15.1], "optB88-vdW": [-36.6, -24.2, -16.4], "spread": [8.5, 6.6, 5.4]}}}, "fastest_reaction_by_r²SCAN+rVV10_at_400_C": {"equation": "MoCl₅ → MoCl₄* + Cl*", "doubts": ["Some of these results are doubtful; see the notes after them."], "sort": "scission of its Mo–Cl bond", "lengths_at_its_top_Å": {"Mo–Cl, parting": 3.46}, "bader_charge_of_the_gas's_atoms_at_its_end_e": -1.78, "top_eV": {"r²SCAN+rVV10": -5.63, "rev-vdW-DF2": -4.83, "optB88-vdW": -5.07, "spread": "0.80 eV (14%)"}, "reaction_energy_eV": {"r²SCAN+rVV10": -6.79, "rev-vdW-DF2": -5.97, "optB88-vdW": -6.19, "spread": "0.82 eV (12%)"}, "vibrations": "calculated", "log10_prefactor_per_second_at_400_C": 12.8, "notes_on_the_results": {"doubts": ["By r²SCAN+rVV10 at 400 °C its product mostly falls back, so its rate rests on the assumed further step, and would be higher if that is quicker."]}}}}, "inhibitor_on_the_clean_surfaces": {"TiN(100)": {"cell": "1.16 nm², 104 atoms before the gas, 3×3 k-points and 510 eV", "doubts": ["Some of these results are doubtful; see the notes after them."], "whole_molecule": {"held_by": "1 bond between its N and the face's Ti", "shortest_distances_Å": {"its N to the face's Ti": 2.24}, "bader_charge_of_the_bound_molecule_e": -0.01, "binding_energy_eV": {"r²SCAN+rVV10": -1.14, "rev-vdW-DF2": -1.03, "optB88-vdW": -1.11, "spread": "0.11 eV (10%)"}, "vibrations": "calculated", "desorption": {"log10_prefactor_per_second_at_400_C": 16.4, "log10_rate_constant_per_second": {"r²SCAN+rVV10": [6.9, 9.0, 10.4], "rev-vdW-DF2": [7.9, 9.8, 11.0], "optB88-vdW": [7.1, 9.2, 10.5], "spread": [1.0, 0.8, 0.6]}}}, "fastest_reaction_by_r²SCAN+rVV10_at_400_C": {"equation": "imidazole → N₂C₃H₃* + H*, by N–H scission, with the H going to the face's N", "doubts": ["Some of these results are doubtful; see the notes after them."], "sort": "scission of its N–H bond at the face's N", "lengths_at_its_top_Å": {"N–H, parting": 1.31, "H–N, forming": 1.29}, "bader_charge_of_the_gas's_atoms_at_its_end_e": -0.36, "barrier_eV": {"r²SCAN+rVV10": 0.87, "rev-vdW-DF2": 0.93, "optB88-vdW": 0.94, "spread": "0.07 eV (8%)"}, "vibrations": "calculated and estimated", "log10_prefactor_per_second_at_400_C": 12.7, "notes_on_the_results": {"doubts": ["By r²SCAN+rVV10 at 400 °C its H could return within a second, so its rate holds only if that H is carried off."]}}, "other_reactions": [{"equation": "imidazole → C₃H₃N₂* + H*, by C–H scission, on the face's metal atoms"}, {"equation": "imidazole → C₃H₃N₂* + H*, by C–H scission, with the H going to the face's N", "notes_on_the_results": {"doubts": ["At 400 °C its product mostly falls back."]}}], "notes_on_the_results": {"doubts": ["The program warned of the electronic state or energy of the bound molecule (density in vacuum)."]}}, "Al₂O₃": {"cell": "1.11 nm², 111 atoms before the gas, 1×1 k-points and 540 eV", "whole_molecule": {"held_by": "1 bond between its N and the face's Al", "shortest_distances_Å": {"its N to the face's Al": 2.0}, "bader_charge_of_the_bound_molecule_e": 0.03, "binding_energy_eV": {"r²SCAN+rVV10": -1.55, "rev-vdW-DF2": -1.46, "optB88-vdW": -1.58, "HSE06-D3(BJ)": -1.52, "ωB97M-V": -1.59, "spread": "0.13 eV (8%)"}, "vibrations": "calculated", "desorption": {"log10_prefactor_per_second_at_400_C": 17.0, "log10_rate_constant_per_second": {"r²SCAN+rVV10": [3.6, 6.6, 8.5], "rev-vdW-DF2": [4.5, 7.3, 9.1], "optB88-vdW": [3.3, 6.4, 8.3], "HSE06-D3(BJ)": [3.9, 6.9, 8.7], "ωB97M-V": [3.2, 6.3, 8.2], "spread": [1.3, 1.0, 0.9]}}}, "fastest_reaction_by_r²SCAN+rVV10_at_400_C": {"equation": "OH* + imidazole → N₂C₃H₃* + H₂O", "sort": "condensation of its N–H with the face's O–H group", "lengths_at_its_top_Å": {"N–H, parting": 1.45, "H–O, forming": 1.12, "Al–N, forming": 2.19}, "barrier_eV": {"r²SCAN+rVV10": 1.47, "rev-vdW-DF2": 1.53, "optB88-vdW": 1.56, "HSE06-D3(BJ)": 1.42, "ωB97M-V": 1.55, "spread": "0.14 eV (10%)"}, "reaction_energy_with_the_by_product_in_the_gas_eV": {"r²SCAN+rVV10": 0.93, "rev-vdW-DF2": 0.97, "optB88-vdW": 0.9, "HSE06-D3(BJ)": 0.81, "ωB97M-V": 0.84, "spread": "0.16 eV (17%)"}, "desorption_barrier_of_the_by_product_eV": {"r²SCAN+rVV10": 1.05, "rev-vdW-DF2": 0.9, "optB88-vdW": 0.95, "HSE06-D3(BJ)": 0.95, "ωB97M-V": 0.99, "spread": "0.15 eV (14%)"}, "vibrations": "calculated", "log10_prefactor_per_second_at_400_C": 11.8}, "other_reactions": [{"equation": "imidazole → N₂C₃H₃* + H*, by N–H scission", "doubts": ["Some of these results are doubtful; see the notes after them."], "notes_on_the_results": {"doubts": ["At 400 °C its product mostly falls back.", "Its product is only a shoulder just past the saddle, and no settled form of it was found."]}}]}}, "inhibitor_layers": {"TiN(100)": {"form": "a layer of C₃H₃N₂ from imidazole, held by N–Ti bonds (imidazole → C₃H₃N₂* + ½ H₂)", "molecules_in_the_cell": 7, "molecules_per_nm2": 3.9, "height_Å": 3.8, "bonds_to_the_face": {"N–Ti": {"for_each_molecule": 1.3, "mean_Å": 2.26}, "C–Ti": {"for_each_molecule": 0.3, "mean_Å": 2.59}}, "share_of_the_face_hidden_from_above": 0.88, "widest_opening_with_one_missing_Å": 4.9, "energy_of_adding_the_first_eV": {"r²SCAN+rVV10": -1.32, "rev-vdW-DF2": -1.05, "optB88-vdW": -1.2, "spread": "0.27 eV (20%)"}}, "Al₂O₃": {"form": "a layer of whole imidazole molecules (imidazole → imidazole*)", "doubts": ["Some of these results are doubtful; see the notes after them."], "molecules_in_the_cell": 2, "molecules_per_nm2": 1.8, "height_Å": 3.2, "bonds_to_the_face": {"N–Al": {"for_each_molecule": 1.0, "mean_Å": 2.07}}, "share_of_the_face_hidden_from_above": 0.36, "widest_opening_from_above_Å": 6.8, "widest_opening_with_one_missing_Å": 8.7, "face's_protons_left_in_the_cell": {"O–H": 8}, "energy_of_adding_the_first_eV": {"r²SCAN+rVV10": -1.55, "rev-vdW-DF2": -1.45, "optB88-vdW": -1.58, "HSE06-D3(BJ)": -1.52, "ωB97M-V": -1.59, "spread": "0.14 eV (9%)"}, "notes_on_the_results": {"doubts": ["The layer that we call full hides 36% of the face, not counting the face's own groups, and has an opening 6.8 Å wide. One more molecule can be added, and only our criterion on its energy stops the layer there."]}}}, "precursor_on_a_full_layer": {"TiN(100)": {"cell": "1.78 nm², with 216 atoms in the slab and its layer, 2×2 k-points and a cutoff of 510 eV", "not_searched": ["No further reaction was searched, since in the learned potential the precursor reacts freely with the face itself."], "whole_molecule": "No adsorbed state in which it stays whole is given.", "fastest_reaction_by_r²SCAN+rVV10_at_400_C": {"equation": "MoCl₅ → its products* (Mo–Cl parted)", "doubts": ["Some of these results are doubtful; see the notes after them."], "sort": "the reaction of a pose as DFT relaxed it", "reaction_energy_eV": {"r²SCAN+rVV10": -2.34, "rev-vdW-DF2": -1.98, "optB88-vdW": -2.23, "spread": "0.36 eV (15%)"}, "vibrations": "estimated", "notes_on_the_results": {"doubts": ["No barrier was found on the path to its product. By r²SCAN+rVV10 at 400 °C its product mostly falls back, so its rate rests on the assumed further step, and would be higher if that is quicker.", "That nothing hinders its way from the gas is the learned potential's finding alone."]}}, "log10_rate_of_the_fastest_reaction_per_site_per_second": {"r²SCAN+rVV10": [4.1, 1.8, -1.2], "rev-vdW-DF2": [3.0, -0.9, -3.5], "optB88-vdW": [4.1, 1.0, -1.9], "spread": [1.1, 2.7]}, "notes_on_the_results": {"doubts": ["No sound bound state of the whole precursor was found, but a pose reacted as DFT relaxed it."]}}, "Al₂O₃": "It wasn't calculated, since this layer isn't shown to stay at any of these temperatures, by any of the methods."}, "precursor_on_a_layer_with_one_molecule_missing": {"TiN(100)": {"cell": "1.78 nm², with 208 atoms in the slab and its layer, 2×2 k-points and a cutoff of 510 eV", "doubts": ["Some of these results are doubtful; see the notes after them."], "not_searched": ["No further reaction was searched, since in the learned potential the precursor reacts freely with the face itself.", "The products of scission of its Mo–Cl bond didn't keep their bonds as DFT relaxed them."], "whole_molecule": {"held_by": "bonding of its Cl to the face's Ti and bonding of its Mo to the face's N", "shortest_distances_Å": {"its Cl to the face's Ti": 2.38}, "height_of_its_Mo_above_the_undisturbed_layer's_highest_heavy_atom_Å": -2.1, "bader_charge_of_the_bound_molecule_e": -1.18, "binding_energy_eV": {"r²SCAN+rVV10": -4.78, "rev-vdW-DF2": -4.08, "optB88-vdW": -4.33, "spread": "0.70 eV (15%)"}, "vibrations": "estimated", "desorption": {"log10_prefactor_per_second_at_400_C": 19.3, "log10_rate_constant_per_second": {"r²SCAN+rVV10": [-26.0, -15.9, -9.5], "rev-vdW-DF2": [-19.2, -10.6, -5.2], "optB88-vdW": [-21.6, -12.5]}}}, "fastest_reaction_by_r²SCAN+rVV10_at_400_C": {"equation": "MoCl₅ → its products* (Mo–Cl parted)", "doubts": ["Some of these results are doubtful; see the notes after them."], "sort": "the reaction of a pose as DFT relaxed it", "reaction_energy_eV": {"r²SCAN+rVV10": -3.45, "rev-vdW-DF2": -2.79, "optB88-vdW": -3.14, "spread": "0.66 eV (19%)"}, "vibrations": "estimated", "notes_on_the_results": {"doubts": ["No barrier was found on the path to its product. By r²SCAN+rVV10 at 400 °C its product mostly falls back, so its rate rests on the assumed further step, and would be higher if that is quicker.", "That nothing hinders its way from the gas is the learned potential's finding alone."]}}, "log10_rate_of_the_fastest_reaction_per_site_per_second": {"r²SCAN+rVV10": [-12.8, -8.2], "rev-vdW-DF2": [-12.4, -9.7, -7.9], "optB88-vdW": [-11.4, -8.9, -7.3]}, "notes_on_the_results": {"doubts": ["The search moved inhibitors by up to 1.5 Å across the face, and the energies include that. No barrier to those moves was calculated, so the layer may block more than this shows."]}}, "Al₂O₃": "It wasn't calculated, since this layer isn't shown to stay at any of these temperatures, by any of the methods."}, "comparison": {"about": "These are calculated steps on ideal slabs, and no forecast of whether or where a film grows, even where the methods agree. A rule that we built on such steps called 22 of 50 published cases of selective deposition rightly (44%), where always saying “no selectivity” gets 25. What follows comes from the same states as the rates above. The precursor's uptake is how often an empty site gains it for at least a second. Where the bound molecule stays that long, every collision is assumed to count, less any that a calculated saddle before that state turns back. Otherwise it's the collisions times the chance of its likeliest reaction that leaves its central atom there. It has a range where a product can fall back or carry that atom off, or where the whole molecule, if it ignored its neighbours, would fill most sites but leaves within a second, as the further step that uses that state up takes a second or no time. Where r²SCAN+rVV10 has a by-product leave within that second, its calculated exit is the further step, and gives no range. By our own criterion the inhibitor stays where a lone molecule takes the layer's form within 100 s at 100 Pa, and then can't return to the gas within a second. A form that loses an H to a metal, or an acidic one to a bare metallic nitride's N or a metal's adsorbed O (whose hop to the metal is assumed), stays instead unless it's over 0.2 eV uphill in free energy, with that H adsorbed or gone as H₂ at 0.1 Pa, and always where we lack the H's energy. The layer is then taken to be complete, unless heat removes one of its molecules, or takes one over the top of a scission on a metal (other than a β hydrogen's), within a second, which may only thin it, and the precursor then has no rate. Nor has it where a form that wouldn't last crosses such a top, or loses one of two fragments other than H, sooner than it returns to the gas. Otherwise, where no form stays the surface is taken to be clean, though a few molecules may still break there, and where only another form does, whose layer wasn't calculated, the precursor has no rate. A layer is full by our own cut-off on what a further molecule gains, and a missing molecule's site is as it was before the inhibitor came. Further bonds, cross-links and reactions of a molecule's leftover ligands are left out, and only a few sorts of loss were searched. A form that has given off a by-product is assumed not to return, though on a hydroxylated oxide it might, by taking a neighbouring OH's proton.", "the_inhibitor's_fate": {"TiN(100)": {"note": "These leave out its decomposition, which has no calculated rate.", "r²SCAN+rVV10": ["stays unless it decomposes", "stays unless it decomposes", "stays unless it decomposes"], "rev-vdW-DF2": ["stays unless it decomposes", "stays unless it decomposes", "stays but may not fill its layer"], "optB88-vdW": ["stays unless it decomposes", "stays unless it decomposes", "stays unless it decomposes"]}, "Al₂O₃": {"r²SCAN+rVV10": ["reacts too slowly to stay", "reacts too slowly to stay", "stays in another form"], "rev-vdW-DF2": ["reacts too slowly to stay", "reacts too slowly to stay", "stays in another form"], "optB88-vdW": ["reacts too slowly to stay", "reacts too slowly to stay", "stays in another form"], "HSE06-D3(BJ)": ["reacts too slowly to stay", "stays in another form", "stays in another form"], "ωB97M-V": ["reacts too slowly to stay", "reacts too slowly to stay", "stays in another form"]}}, "log10_of_the_precursor's_uptake_on_TiN(100)_over_that_on_Al₂O₃": {"without the inhibitor": {"r²SCAN+rVV10": [0.0, 0.0, 0.0], "rev-vdW-DF2": [0.0, 0.0, 0.0], "optB88-vdW": [0.0, 0.0, 0.0], "spread": [0.0, 0.0, 0.0]}}, "at_400_C": {"without the inhibitor": "By r²SCAN+rVV10, on TiN(100) the precursor binds by 6.6 eV and stays, and is assumed to be taken up at every collision, which is an upper limit, as any barrier on its way in is left out. On Al₂O₃ the precursor is taken up by reacting (O–H* + MoCl₅ → O–MoCl₄* + HCl), at about 10^4 s⁻¹. On Al₂O₃ part of that reaction's way has no calculated top, so the rate may be too high. Its calculated uptake is within tenfold on the two by all 3 methods. It's over 1 s⁻¹ on both by all 3 methods."}}, "run_times": {"about": "Measured hours of all the calculations that this pair draws on, most of which other records share. A card is a GPU.", "programs": ["dft", "dft", "PET-MAD-S 1.6.0", "simple-dftd3 1.7"], "r²SCAN+rVV10": {"core_hours": 1172.91}, "rev-vdW-DF2": {"core_hours": 107.04}, "optB88-vdW": {"core_hours": 96.73}, "HSE06-D3(BJ)": {"core_hours": 14.46, "card_hours": 0.08}, "ωB97M-V": {"core_hours": 45.73, "card_hours": 0.03}, "searches, and other runs": {"core_hours": 407.31, "card_hours": 0.24}}}